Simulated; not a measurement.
{"formula": "Ho(SeO3)F", "space_group": "P2_1/c", "property": "electric field gradients and quadrupole couplings", "method": {"name": "r²SCAN", "program": "our DFT code", "known_error": "In our tests on 74 crystals, 83 quadrupole couplings of various elements lay typically 10% from the measured ones, and within 25% four times in five, though small ones can be far off."}, "notes": ["The gradients are for atoms at rest. Vzz is the tensor's principal value of largest size. A coupling is the size of eQVzz/h, for the isotope's tabulated quadrupole moment Q (Stone, IAEA, INDC(NDS)-0833, 2021). A site's number counts its element's sites in the structure's order.", "Any hyperfine field from the 4f moments of Ho is left out.", "The remaining notes are on the crystal's structure and ground state.", "Ho is calculated as trivalent, with its 4f electrons held in the core, so their moment and levels are left out. Its PAW file is pslibrary's, regenerated with an added f projector that was set by agreement with VASP.", "The gap in r²SCAN is usually too narrow, but the 4f levels that are left out, above all Pr's and Tb's, can really lie inside a wide gap, and make the real one narrower still."], "caution": "Some of these results are doubtful; see the notes after them.", "values": {"sites": {"Ho": {"Vzz_1e21_V_per_m2": null}, "Se": {"Vzz_1e21_V_per_m2": -36.3, "asymmetry": 0.2}, "O1": {"Vzz_1e21_V_per_m2": 12.8, "asymmetry": 0.1, "Vzz_axis": "towards a neighbouring Se", "isotope": "17O", "quadrupole_coupling_size_MHz": 7.95, "highest_NQR_line_MHz": 2.38}, "O2": {"Vzz_1e21_V_per_m2": 13.6, "asymmetry": 0.29, "Vzz_axis": "towards a neighbouring Se", "isotope": "17O", "quadrupole_coupling_size_MHz": 8.4, "highest_NQR_line_MHz": 2.48}, "O3": {"Vzz_1e21_V_per_m2": 12.9, "asymmetry": 0.19, "Vzz_axis": "towards a neighbouring Se", "isotope": "17O", "quadrupole_coupling_size_MHz": 8.0, "highest_NQR_line_MHz": 2.38}, "F": {"Vzz_1e21_V_per_m2": 3.44, "asymmetry": 0.58}}}, "structure": {"cell": {"a": 6.551, "b": 6.869, "c": 7.139, "beta": 98.76}, "sites": [["Ho", "4e", 0.1386, 0.141, 0.3241], ["Se", "4e", 0.353, 0.6183, 0.2898], ["O", "4e", 0.1755, 0.0322, 0.649], ["O", "4e", 0.178, 0.6943, 0.7803], ["O", "4e", 0.4854, 0.1849, 0.3606], ["F", "4e", 0.1649, 0.1169, 0.0247]], "relaxed_in": "r²SCAN", "starting_structure": "a calculated one from the Materials Project"}, "ground_state": {"method": "r²SCAN", "program": "our DFT code", "energy_above_hull_meV_per_atom": 0, "magnetic_order_without_4f_moments": "none"}, "notes_on_the_results": {"notes": ["In 10²¹ V/m², Vzz comes out as −8.64 (asymmetry 0.87) at Ho. That isn't given as a value, since the 4f electrons are frozen as a round shell, which leaves out their own gradient.", "By Löwdin's projections, O1's p orbital along the axis of Vzz holds 1.42 electrons, and the two across it 1.77 each on average; O2's p orbital along the axis of Vzz holds 1.40 electrons, and the two across it 1.78 each on average; O3's p orbital along the axis of Vzz holds 1.41 electrons, and the two across it 1.78 each on average. These counts move charge from anions to cations, so they compare only between sites with like neighbours, and to about 0.03 electron. In our tests such counts followed large changes of a gradient, but not always those of about 10%.", "Where the asymmetry is near 1, Vzz's sign and axis say little.", "The remaining notes are on the crystal's structure and ground state.", "Learned potentials relaxed some other structures of this formula and put them higher, and DFT didn't calculate them, so one may still be lower."]}, "run_times": {"this_property": ["Our DFT code, r²SCAN single point with electric field gradients (24 atoms, 126 k-points): 12 s on 16 vCPUs (AMD EPYC).", "Our DFT code, r²SCAN single point (24 atoms, 126 k-points): 19 s on 16 vCPUs (AMD EPYC).", "Together these used 8.3 vCPU-minutes."]}}